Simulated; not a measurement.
{"formula": "BaRhPt", "space_group": "Imma", "property": "orbital make-up of the electronic states", "method": {"name": "r²SCAN, with Löwdin's projections of the states", "program": "our DFT code", "known_error": "In our tests on 61 crystals, our DFT code and VASP agreed within 0.05 eV on a centre and 1 point on a share nine times in ten, but another choice of orbitals often changes a share by 10 to 60% of itself, and typically moves a centre by 0.1 eV, or by 0.3 for an early metal's d and 0.7 for a metal's p."}, "notes": ["Our DFT code projects the states on free atoms' orbitals, made orthogonal by Löwdin's method, and our own script averages over energy, so counts and shares are approximate.", "A shell's centre is the mean energy of the middle 80% of its filled states, over all its element's atoms, and its marks are the means around their 10% and 90% points. Its count includes its share of the bonds, so a formally empty shell has one too.", "Energies are from the Fermi level, and states are counted down to −12 eV, or −17 for Ba 5p. A shell may have gaps between its marks, so its centre is a mean and needn't be a level. Weight in a distant band can pull a mark far out, and the centre too.", "Densities of states are of both spins, and are converged to about 5%, except beside narrow peaks and in dips. Those at the Fermi level are averaged over about 0.1 eV, so beside a steep edge they take in its tail.", "The rest of the states lies in shells that aren't named, such as most elements' outer s, or in no orbital, as between the atoms. Most metals' empty p shells aren't projected on, so their neighbours' counts and shares take in part of that weight.", "The empty d shell of Ba is projected on for the shares, and not for the counts.", "The d shell of Ba is wide enough to take in part of the neighbours' states, so its weight at the Fermi level can be too high.", "These states are calculated without spin–orbit coupling, which would split Ba 5p and Pt 5d."], "structure": {"cell": {"a": 5.556, "b": 5.613, "c": 7.935}, "sites": [["Ba", "4e", 0, 0.25, 0.626], ["Rh", "4a", 0, 0, 0], ["Pt", "4c", 0.25, 0.25, 0.25]], "relaxed_in": "r²SCAN", "starting_structure": "a calculated one from the Alexandria database"}, "values": {"filled_shells": {"Ba 5p": {"electrons_per_atom": 5.9, "centre_eV": -13.07, "lower_mark_eV": -13.9, "upper_mark_eV": -11.4}, "Rh 4d": {"electrons_per_atom": 8.6, "centre_eV": -1.6, "lower_mark_eV": -3.7, "upper_mark_eV": -0.5}, "Pt 5d": {"electrons_per_atom": 9.1, "centre_eV": -2.91, "lower_mark_eV": -4.3, "upper_mark_eV": -1.1}}, "states_at_the_fermi_level_per_eV_per_atom": 0.49, "mean_states_per_eV_per_atom_in_ranges_from_the_fermi_level": {"−1.5 to 0 eV": 1.5, "−0.3 to 0 eV": 0.71, "0 to 0.3 eV": 0.43, "0 to 1.5 eV": 0.42}, "shares_at_the_fermi_level_percent": {"Rh 4d": 59, "Pt 5d": 24, "Ba 5d": 8, "the rest": 8}, "states_at_the_fermi_level_per_eV_per_atom_of_its_element": {"Ba 5d": 0.12, "Rh 4d": 0.87, "Pt 5d": 0.35}}, "ground_state": {"method": "r²SCAN", "program": "our DFT code", "energy_above_hull_meV_per_atom": 32, "magnetic_order": "none"}, "notes_on_the_results": {"notes": ["Within 1.5 eV of the Fermi level the density of states, per eV and atom and averaged over about 0.1 eV, is highest (2.34) at −0.85 eV. It stays above half of that from −2.03 to −0.48 eV, which reaches beyond those 1.5 eV. Within 1.5 eV of the Fermi level it is lowest (0.27) at +0.70 eV."]}, "run_times": {"this_property": ["Our DFT code, r²SCAN single point with density of states, 2 runs (6 atoms, 9×9×9 k-mesh, 17×17×17 k-mesh for the density of states): 38 to 62 s each on 16 vCPUs (Intel Xeon).", "Of these, the runs added for the analysis of the shells (methods run: r²SCAN) used 17 vCPU-minutes.", "Of these, the runs added for the analysis of the Fermi level (methods run: r²SCAN) used 10 vCPU-minutes.", "A calculation may also rest on runs that weren't added for it."]}}